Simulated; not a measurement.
{"formula": "BaCaCr2O8", "space_group": "P-3m1", "property": "refractive index and optical absorption", "method": {"name": "r²SCAN by independent particles, moved to HSE06's gap, without excitons, local fields, phonons or spin–orbit coupling", "program": "dft", "known_error": "In our tests on 54 crystals with direct gaps over 1.2 eV, it missed the refractive index measured below the gap by 3% on average, while Abbe numbers were about a quarter too high, and absorption near the edge was often only half the measured."}, "notes": ["The chromate ion also absorbs light below this gap, by an excitation within the ion, so the gap is no edge of absorption. The onsets and the Abbe number are then too high, and the index too low.", "The onsets share the error of HSE06's gap. We have no test on chromates, and in our tests on 35 oxides of other early transition metals with wide gaps, HSE06 lay 1.0 eV above the measured edge of absorption on average.", "The remaining notes are on the crystal's structure and ground state.", "In a chromate or an alkali metal's vanadate, the gap in r²SCAN can be too wide, as four were by 15 to 23% in our tests."], "values": {"refractive_index_at_long_wavelengths": 1.9, "electronic_permittivity": 3.61, "refractive_index_at_589_nm": 1.97, "refractive_index_at_589_nm_by_polarisation": {"across c": 1.97, "along c": 1.96}, "birefringence_at_long_wavelengths": 0.003, "birefringence_at_589_nm": 0.012, "abbe_number": 19, "onset_of_direct_absorption_at_1_per_μm_eV": 4.24, "onset_above_band_gap_eV": 0.05, "onset_of_direct_absorption_at_10_per_μm_eV": 4.38, "direct_absorption_at_589_nm_per_μm": 0, "efficiency_of_an_ideal_solar_cell_0.5_μm_thick_by_direct_absorption_percent": 0.0}, "structure": {"cell": {"a": 5.599, "c": 7.658}, "sites": [["Ba", "1a", 0, 0, 0], ["Ca", "1b", 0, 0, 0.5], ["Cr", "2d", "1/3", "2/3", 0.2224], ["O", "2d", "1/3", "2/3", 0.0106], ["O", "6i", 0.1728, 0.8272, 0.291]], "relaxed_in": "r²SCAN", "starting_structure": "a calculated one from the Alexandria database"}, "ground_state": {"method": "r²SCAN", "program": "dft", "energy_above_hull_meV_per_atom": 41, "magnetic_order": "none"}, "notes_on_the_results": {"notes": ["Every transition is moved up by 1.14 eV, which makes the least direct gap 4.19 eV, as in HSE06. That is also its band gap.", "The transition across r²SCAN's least direct gap, at Γ, is forbidden or nearly so: its Kane energy 2|p|²/m is under 0.01 eV. The first transition at that point whose mean Kane energy is 1 eV or more lies 0.92 eV higher.", "Some polarisation reaches 1 per μm at 4.24 eV, and at 4.53 eV all of them do, a spread of 0.29 eV. By axis, it is first reached at 4.24 eV across c and 4.53 eV along c.", "Up to 11 eV, the mean ε₂, smoothed, has peaks of 6.0 at 4.8 eV, 4.5 at 6.7 eV, 4.9 at 8.0 eV and 4.1 at 9.8 eV."]}, "run_times": {"this_property": ["HSE06 single point with band energies (12 atoms, 36 k-points, bands at 3 k-points): 15 s on 16 vCPUs (AMD EPYC).", "r²SCAN single point with independent-particle optics, 2 runs (12 atoms, 100 k-points): 12 s (1 k-point for the optics, 41 empty bands) and 5.0 min (63 empty bands) on 4 vCPUs (AMD EPYC).", "Together these used 25 vCPU-minutes."]}}